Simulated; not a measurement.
{"formula": "C8H20N6NiS2", "space_group": "P-1", "property": "refractive index and optical absorption", "method": {"name": "r²SCAN+rVV10 by independent particles, moved to HSE06's gap, without excitons, local fields, phonons or spin–orbit coupling", "program": "dft", "known_error": "In our tests on three crystals of molecules or rare-gas atoms the refractive index was 6 to 9% too high, partly because their relaxed cells are denser than the measured ones."}, "notes": ["The onsets rest on HSE06's gap, which is too narrow in such crystals, and leave out excitons, which lower a real edge and so take back much of that error, or reverse it. In our two tests, that gap lay 0.3 and 0.4 eV above the measured edge of absorption."], "caution": "Some of these results are doubtful; see the notes after them.", "structure": {"cell": {"a": 5.578, "b": 7.397, "c": 7.882, "alpha": 90.24, "beta": 93.1, "gamma": 95.39}, "sites": [["Ni", "1a", 0, 0, 0], ["C", "2i", 0.1161, 0.1432, 0.684], ["C", "2i", 0.1691, 0.6922, 0.1713], ["C", "2i", 0.3266, 0.6171, 0.6731], ["C", "2i", 0.3606, 0.1275, 0.273], ["N", "2i", 0.0944, 0.8749, 0.2077], ["N", "2i", 0.2914, 0.9619, 0.3159], ["N", "2i", 0.4823, 0.7716, 0.6193], ["H", "2i", 0.0182, 0.6067, 0.112], ["H", "2i", 0.0664, 0.2119, 0.5665], ["H", "2i", 0.1643, 0.0084, 0.6533], ["H", "2i", 0.1618, 0.657, 0.7271], ["H", "2i", 0.2271, 0.6312, 0.2909], ["H", "2i", 0.2683, 0.2194, 0.7517], ["H", "2i", 0.2771, 0.5268, 0.5642], ["H", "2i", 0.3181, 0.7059, 0.087], ["H", "2i", 0.4206, 0.8394, 0.5144], ["H", "2i", 0.4223, 0.5411, 0.769], ["S", "2i", 0.2489, 0.225, 0.0879]], "relaxed_in": "r²SCAN+rVV10", "starting_structure": "a measured one from the Crystallography Open Database"}, "values": {"refractive_index_at_long_wavelengths": 1.75, "electronic_permittivity": 3.07, "refractive_index_at_589_nm": 1.78, "refractive_index_at_589_nm_by_polarisation": {"at 39° from a": 1.61, "at 40° from b": 1.83, "at 51° from a": 1.9}, "birefringence_at_long_wavelengths": 0.266, "birefringence_at_589_nm": 0.292, "abbe_number": 34, "onset_of_direct_absorption_at_1_per_μm_eV": 3.72, "onset_above_band_gap_eV": 0.1, "onset_of_direct_absorption_at_10_per_μm_eV": 5.39, "direct_absorption_at_589_nm_per_μm": 0, "efficiency_of_an_ideal_solar_cell_0.5_μm_thick_by_direct_absorption_percent": 0.4}, "ground_state": {"method": "r²SCAN+rVV10", "program": "dft", "energy_above_hull_meV_per_atom": 200, "magnetic_order": "none"}, "notes_on_the_results": {"notes": ["Every transition is moved up by 1.87 eV, which makes the least direct gap 3.62 eV, as in HSE06. That is also its band gap.", "The transition across r²SCAN+rVV10's least direct gap, at Γ, is forbidden or nearly so: its Kane energy 2|p|²/m is under 0.01 eV. The first transition at that point whose mean Kane energy is 1 eV or more lies 2.27 eV higher.", "Some polarisation reaches 1 per μm at 3.65 eV, but from 3.85 to 4.52 eV none does, and only at 5.66 eV do they all. The first polarisation lies at 39° from b and the last at 43° from a, 46° apart. In between, the strongest absorption falls back to 0.00 per μm, at 4.28 eV.", "Up to 11 eV, the mean ε₂, smoothed by 0.1 eV, has peaks of 3.3 at 5.9 eV, 3.5 at 7.1 eV and 2.5 at 7.8 eV.", "The shift exceeds the gap that it corrects, so the strength of the absorption near the edge is uncertain.", "A weaker band lies below the main absorption, and the onset at 1 per μm may be either's.", "The remaining notes are on the crystal's structure and ground state.", "Its volume ends 6% smaller than in the measured structure from which it began. The calculation leaves out thermal and zero-point expansion.", "In our tests on crystals of molecules, so narrow a gap in r²SCAN+rVV10 was typically 40 to 50% narrower than HSE06's."]}, "run_times": {"this_property": ["HSE06 single point with band energies (37 atoms, 36 k-points, bands at 7 k-points): 26 s on 16 vCPUs (AMD EPYC).", "r²SCAN+rVV10 single point with independent-particle optics (37 atoms, 60 k-points, 145 bands, k·p interpolation between the k-points): 29 s on 16 vCPUs (AMD EPYC).", "r²SCAN+rVV10 single point with independent-particle optics (37 atoms, 60 k-points, 1 k-point for the optics, 52 empty bands): 21 s on 16 vCPUs (AMD EPYC).", "Together these used 20 vCPU-minutes."]}}